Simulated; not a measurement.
{"formula": "C6H14N4S2", "space_group": "P-1", "property": "Bader charges", "method": {"name": "r²SCAN+rVV10, with Bader's analysis of the density", "program": "our DFT code", "known_error": "In our tests on over 100 crystals, our DFT code's and VASP's mean charges of an element differed by 0.01 e in the median, and by about 0.3 e at most, in perchlorates, where our DFT code's match a calculation with all the electrons."}, "notes": ["Sites are numbered by element in the order of the structure's list, and are given only where an element's atoms differ by 0.05 e or more.", "A Bader charge is not an oxidation state: in a salt it's usually smaller, and in an alloy it also counts how the atoms share the space.", "Our own script averages the atoms' charges, and gives any maximum of the density on a bond between two like atoms of a non-metal or metalloid to those atoms.", "The remaining notes are on the crystal's structure and ground state.", "In a crystal of molecules, the gap in r²SCAN+rVV10 was typically 35 to 45% narrower than by G₀W₀ in our tests."], "values": {"mean_charges_e": {"C": 0.34, "H": 0.2, "N": -1.28, "S": 0.14}, "charges_of_unlike_sites_e": {"C1": 0.28, "C2": 0.28, "C3": 0.5, "C4": 0.24, "C5": 0.25, "C6": 0.52, "H1": 0.51, "H2": 0.06, "H3": 0.53, "H4": 0.08, "H5": 0.5, "H6": 0.09, "H7": 0.09, "H8": 0.08, "H9": 0.08, "H10": 0.06, "H11": 0.46, "H12": 0.09, "H13": 0.07, "H14": 0.07, "N1": -1.15, "N2": -1.42, "N3": -1.13, "N4": -1.45, "S1": 0.11, "S2": 0.17}, "mean_basin_volumes_Å3": {"C": 9.5, "H": 5.1, "N": 16.1, "S": 31.1}}, "structure": {"cell": {"a": 6.645, "b": 9.054, "c": 9.548, "alpha": 68.32, "beta": 81.65, "gamma": 76.28}, "sites": [["C", "2i", 0.1298, 0.2677, 0.3268], ["C", "2i", 0.1684, 0.2651, 0.1676], ["C", "2i", 0.2071, 0.6731, 0.2203], ["C", "2i", 0.2187, 0.1008, 0.0044], ["C", "2i", 0.2256, 0.5555, 0.697], ["C", "2i", 0.3342, 0.0401, 0.6673], ["H", "2i", 0.0107, 0.0806, 0.1969], ["H", "2i", 0.0596, 0.3581, 0.0896], ["H", "2i", 0.0976, 0.7206, 0.5024], ["H", "2i", 0.1044, 0.187, 0.9277], ["H", "2i", 0.1547, 0.8061, 0.6202], ["H", "2i", 0.1595, 0.4575, 0.6943], ["H", "2i", 0.1877, 0.3685, 0.3316], ["H", "2i", 0.2131, 0.1558, 0.4057], ["H", "2i", 0.2268, 0.9783, 0.0069], ["H", "2i", 0.2395, 0.5456, 0.8124], ["H", "2i", 0.2618, 0.0148, 0.2323], ["H", "2i", 0.3244, 0.2866, 0.1258], ["H", "2i", 0.3699, 0.1342, 0.969], ["H", "2i", 0.3791, 0.5515, 0.6385], ["N", "2i", 0.0922, 0.7129, 0.6157], ["N", "2i", 0.1255, 0.6946, 0.3311], ["N", "2i", 0.1585, 0.1061, 0.1586], ["N", "2i", 0.2219, 0.9507, 0.6853], ["S", "2i", 0.3136, 0.6432, 0.0656], ["S", "2i", 0.4857, 0.1658, 0.6419]], "relaxed_in": "r²SCAN+rVV10", "starting_structure": "a measured one from the Crystallography Open Database"}, "ground_state": {"method": "r²SCAN+rVV10", "program": "our DFT code", "energy_above_hull_meV_per_atom": 154, "magnetic_order": "none"}, "run_times": {"this_property": ["Our DFT code, r²SCAN+rVV10 single point with Bader charges (52 atoms, 80 k-points): 32 s on 16 vCPUs (AMD EPYC)."]}}